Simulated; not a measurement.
{"series": "Planar faults in zinc-blende ZnTe", "what_changes": "the fault or slip", "about": "These values are gathered from the members' own records, and the series may have further members that aren't given here. A pair of members is compared in the methods that have both. The methods disagree on it if two put it in opposite orders, each by more than any stated margin, and it's otherwise too close to tell if one is within that margin. Signs are counted likewise. A percentage is null where the mean size is within the margin. Agreement between methods doesn't show that they're right.", "quantities": [{"quantity": "the fault's energy, in mJ/m²", "methods_and_checks": [{"for": ["antiphase boundary on (1 1 0)", "antiphase boundary on (1 1 2)", "shifted antiphase boundary on (1 1 0)"], "about": "r²SCAN relaxed a member in the DFT code, with plane waves and PAW, and any other functional is a single point on that structure, scaled to its own volume but for HSE06 and TASK. Boundaries of this sort haven't been checked against measurements."}, {"for": ["coherent twin boundary on (1 1 1)", "extrinsic stacking fault on (1 1 1)", "inclusion of four hexagonally stacked layers on (1 1 1)", "intrinsic stacking fault on (1 1 1)", "twin lamella three spacings thick on (1 1 1)"], "about": "r²SCAN relaxed a member in the DFT code, with plane waves and PAW, and any other functional is a single point on that structure, scaled to its own volume but for HSE06 and TASK. Against measured intrinsic, I2 and single Shockley faults in 20 semiconductors, the median error was 10% (6 mJ/m²) in r²SCAN, 11% in HSE06, 18% in PBEsol and 29% in LDA. r²SCAN missed by a factor of 1.7 to 4.6 in ZnO, where it was low, and in GaN, InN, BeO, ZnS and ZnSe, where it was high. Other stackings' energies weren't checked."}], "members": [{"member": "antiphase boundary on (1 1 0)", "note": "This boundary is only metastable. In the neutral, unstrained crystal its r²SCAN energy exceeds that of two free faces on its plane.", "r2SCAN": 1190.0, "HSE06": 1243.0, "PBEsol": 1084.0, "LDA": 1121.0}, {"member": "antiphase boundary on (1 1 2)", "note": "In LDA the DFT code warned of uncompensated_moments.", "r2SCAN": 1329.0, "HSE06": 1389.0, "PBEsol": 1263.0, "LDA": 1318.0}, {"member": "coherent twin boundary on (1 1 1)", "r2SCAN": 11.0, "HSE06": 8.6, "PBEsol": 10.4, "LDA": 11.4}, {"member": "extrinsic stacking fault on (1 1 1)", "r2SCAN": 22.1, "HSE06": 17.3, "PBEsol": 21.0, "LDA": 23.0}, {"member": "inclusion of four hexagonally stacked layers on (1 1 1)", "r2SCAN": 46.1, "HSE06": 36.5, "PBEsol": 44.8, "LDA": 49.9}, {"member": "intrinsic stacking fault on (1 1 1)", "r2SCAN": 22.8, "HSE06": 17.9, "PBEsol": 22.0, "LDA": 24.3}, {"member": "shifted antiphase boundary on (1 1 0)", "r2SCAN": 367.0, "HSE06": 363.0, "PBEsol": 372.0, "LDA": 417.0}, {"member": "twin lamella three spacings thick on (1 1 1)", "r2SCAN": 22.0, "HSE06": 17.2, "PBEsol": 20.8, "LDA": 22.8}], "agreement": {"margin": 2.0, "all methods": {"on_each_member's_sign": {"agree": 8, "disagree": 0}, "on_each_pair's_order": {"agree": 25, "disagree": 0, "too_close_to_tell": 3}}, "HSE06 against r2SCAN": {"on_each_member's_sign": {"agree": 8, "disagree": 0}, "on_each_pair's_order": {"agree": 25, "disagree": 0, "too_close_to_tell": 3}, "mean_difference": 10.3, "mean_absolute_difference_as_percent_of_the_mean_size": 4.8, "mean_absolute_difference_in_changes_between_members_as_percent_of_their_mean_size": 4.9}, "PBEsol against r2SCAN": {"on_each_member's_sign": {"agree": 8, "disagree": 0}, "on_each_pair's_order": {"agree": 25, "disagree": 0, "too_close_to_tell": 3}, "mean_difference": -21.5, "mean_absolute_difference_as_percent_of_the_mean_size": 6.0, "mean_absolute_difference_in_changes_between_members_as_percent_of_their_mean_size": 6.9}, "LDA against r2SCAN": {"on_each_member's_sign": {"agree": 8, "disagree": 0}, "on_each_pair's_order": {"agree": 25, "disagree": 0, "too_close_to_tell": 3}, "mean_difference": -2.83, "mean_absolute_difference_as_percent_of_the_mean_size": 4.6, "mean_absolute_difference_in_changes_between_members_as_percent_of_their_mean_size": 5.6}}}, {"quantity": "the narrowing of the gap in the repeated cell, in eV", "methods_and_checks": ["Repeating the fault confines an edge that it doesn't bind, which lessens a narrowing or makes it negative. A lone fault has no such part. r²SCAN relaxed a member in the DFT code, with plane waves and PAW, and any other functional is a single point on that structure, scaled to its own volume but for HSE06 and TASK. Against 12 measured falls of an exciton's energy at stacking faults, HSE06's narrowing had a median error of 23% (0.03 eV). It was within 15% for six of seven faults in 4H-SiC and 78% too large for the (4,1) fault, and 31 to 52% too small in GaN, ZnO and GaAs. Other boundaries' levels weren't checked. Cells half as long again moved five narrowings by 0.02 eV (14%) on average, and more than doubled 3C-SiC's, which is polar."], "members": [{"member": "antiphase boundary on (1 1 0)", "note": "This boundary is only metastable. In the neutral, unstrained crystal its r²SCAN energy exceeds that of two free faces on its plane.", "HSE06": 1.087, "r2SCAN": 1.038, "TASK": 1.602}, {"member": "coherent twin boundary on (1 1 1)", "HSE06": -0.002, "r2SCAN": -0.001, "TASK": -0.002}, {"member": "extrinsic stacking fault on (1 1 1)", "HSE06": -0.001, "r2SCAN": 0.0, "TASK": -0.002}, {"member": "inclusion of four hexagonally stacked layers on (1 1 1)", "HSE06": 0.005, "r2SCAN": 0.003, "TASK": 0.0}, {"member": "intrinsic stacking fault on (1 1 1)", "HSE06": 0.0, "r2SCAN": 0.0, "TASK": -0.001}, {"member": "shifted antiphase boundary on (1 1 0)", "HSE06": 0.044, "r2SCAN": 0.032, "TASK": 0.086}, {"member": "twin lamella three spacings thick on (1 1 1)", "HSE06": -0.001, "r2SCAN": -0.001, "TASK": -0.002}], "agreement": {"margin": 0.01, "all methods": {"on_each_member's_sign": {"agree": 2, "disagree": 0, "too_close_to_tell": 5}, "on_each_pair's_order": {"agree": 11, "disagree": 0, "too_close_to_tell": 10}}, "r2SCAN against HSE06": {"on_each_member's_sign": {"agree": 2, "disagree": 0, "too_close_to_tell": 5}, "on_each_pair's_order": {"agree": 11, "disagree": 0, "too_close_to_tell": 10}, "mean_difference": -0.00871, "mean_absolute_difference_as_percent_of_the_mean_size": 5.7, "mean_absolute_difference_in_changes_between_members_as_percent_of_their_mean_size": 5.3}, "TASK against HSE06": {"on_each_member's_sign": {"agree": 2, "disagree": 0, "too_close_to_tell": 5}, "on_each_pair's_order": {"agree": 11, "disagree": 0, "too_close_to_tell": 10}, "mean_difference": 0.0784, "mean_absolute_difference_as_percent_of_the_mean_size": 49.6, "mean_absolute_difference_in_changes_between_members_as_percent_of_their_mean_size": 49.0}}}]}